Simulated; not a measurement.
{"formula": "Ba2BiFeS5", "space_group": "Pnma", "property": "relaxed structure and ground state", "method": {"name": "r²SCAN", "program": "dft", "spin_orbit_shift_from": {"band gap": "r²SCAN+SOC", "formation energy": "r²SCAN+SOC"}, "in_general": "The crystal is relaxed with density functional theory in a plane-wave PAW code, using r²SCAN, a meta-GGA functional, with spin. DFT starts from a learned potential's guess (PET-MAD or PET-OMat) where that lies near the starting structure, and from the starting structure too where the guess goes far. A few collinear magnetic orders are tried wherever a moment survives, and the relaxation keeps the starting symmetry unless such an order lowers it. All this is at 0 K, for perfectly ordered crystals, without zero-point energy, spin–orbit coupling, a Hubbard U or long-range dispersion forces."}, "structure": {"cell": {"a": 12.205, "b": 8.913, "c": 8.989}, "sites": [["Ba", "8d", 0.1769, 0.0085, 0.1161], ["Bi", "4c", 0.4841, 0.25, 0.9683], ["Fe", "4c", 0.4044, 0.25, 0.325], ["S", "4c", 0.004, 0.25, 0.9707], ["S", "4c", 0.2258, 0.25, 0.3811], ["S", "4c", 0.2874, 0.25, 0.8725], ["S", "8d", 0.0555, 0.5467, 0.6806]], "relaxed_in": "r²SCAN", "starting_structure": "a measured one from the Crystallography Open Database", "before_relaxation": {"space_group": "Pnma", "cell": {"a": 12.121, "b": 8.913, "c": 8.837}, "sites": [["Ba", "8d", 0.1774, 0.0089, 0.1166], ["Bi", "4c", 0.4827, 0.25, 0.9673], ["Fe", "4c", 0.4052, 0.25, 0.3279], ["S", "4c", 0.0054, 0.25, 0.963], ["S", "4c", 0.2249, 0.25, 0.3835], ["S", "4c", 0.2854, 0.25, 0.8737], ["S", "8d", 0.0552, 0.5457, 0.6815]]}}, "values": {"volume_Å3_per_atom": 27.16, "density_g_per_cm3": 4.75, "formation_energy_eV_per_atom": -1.436, "cohesive_energy_eV_per_atom": 4.3, "band_gap_eV": 1.38, "least_direct_gap_eV": 1.39, "formation_energy_with_spin_orbit_eV_per_atom": -1.403, "band_gap_with_spin_orbit_eV": 1.29, "magnetic_order": "antiferromagnetic", "net_spin_moment_μB_per_formula_unit": 0.0, "largest_atomic_spin_moment_μB": 3.48}, "measured": ["Measured at an unlisted temperature: a = 12.121 Å, b = 8.913 Å and c = 8.837 Å (Geng et al., Inorganic Chemistry, 2011; COD 4324723). The relaxed volume is 2.4% larger. In the measured cell, the relaxed fractional coordinates put every atom within 0.07 Å of its measured place."], "notes_on_the_results": {"notes": ["Relaxed Ba₂BiFeS₅: space group Pnma, 36 atoms in the primitive cell, 27.16 Å³ per atom, 4.75 g/cm³", "Neighbours: Ba has 8 S at 3.27 to 3.39 Å. Bi has 6 S (3 at 2.55 to 2.68 and 3 at 3.09 to 3.25 Å). Fe has 4 S (1 at 2.20, 1 at 2.24 and 2 at 2.28 Å) [FeS₄ tetrahedron]. S1 has 1 Fe at 2.20 Å and 4 Ba (2 at 3.28 and 2 at 3.29 Å). S2 has 1 Fe at 2.24 Å, 1 Bi at 3.25 Å and 4 Ba (2 at 3.27 and 2 at 3.34 Å). S3 has 1 Bi at 2.55 Å and 4 Ba (2 at 3.29 and 2 at 3.35 Å). S4 has 1 Fe at 2.28 Å, 2 Bi at 2.68 and 3.09 Å and 2 Ba at 3.33 and 3.39 Å. The shortest Bi–Fe distance is 3.35 Å and Ba–Fe 3.62 Å.", "Formation energy: −1.436 eV per atom, from bcc Ba (space group Im-3m), rhombohedral Bi (space group R-3m), ferromagnetic bcc Fe (space group Im-3m) and orthorhombic S₈ (space group Fddd).", "Magnetism: antiferromagnetic, with no net moment. Spins are opposed in all of the Fe–Fe pairs at 5.93 Å and in half at 6.25 Å. The moments within atomic spheres, whose radii are about 0.4 of each atom's shortest bond and so grow with it, are Fe ±3.48, S1 ±0.18, S2 ±0.15, S4 ±0.13 μB.", "This is the lowest state found from ten collinear starts. On the structure relaxed from parallel spins, rougher runs with fewer k-points give the states these energies in meV per Fe, by the share of Fe–Fe pairs that are opposed: this order (all at 5.93 Å and half at 6.25 Å), −12.6; half at 5.93 Å and half at 6.25 Å, −11.2; half at 5.93 Å and none at 6.25 Å, −6.8; all at 5.93 Å and none at 6.25 Å, −6.7; parallel, 0. With the full k-points, and relaxed only where that promised a gain, this state lies 11.9 meV per Fe below parallel spins. Relaxing this order promised next to no gain, so its structure is the one to which the parallel start relaxed. The list leaves out further states, from −6.6 up.", "Band gap (r²SCAN): 1.38 eV, indirect. The least direct gap is 1.39 eV. That is in the zone of the magnetic cell, which is twice as large as the crystal's primitive cell and folds its bands.", "Band gap in r²SCAN, with spin–orbit coupling: 1.29 eV, against 1.38 eV without it.", "Spin moments in μB with the coupling (and without it, on the same k-mesh), given without their signs, and started from the ground state's own along c: Fe 3.48 (3.48), S 0.00 to 0.18 (0.00 to 0.18). Orbital moments aren't counted.", "In r²SCAN the coupling raises the formation energy by 0.033 eV per atom, to −1.403."]}, "run_times": {"this_calculation": ["The learned potential PET-OMat, first guess at the structure, which DFT may not use (36 atoms): 11 s on 4 vCPUs (AMD EPYC).", "r²SCAN single point, 13 runs (spin-polarised): from 29 s (36 atoms, 8 k-points, light settings) to 2.9 min (72 atoms, 24 k-points) on 16 vCPUs (Intel Xeon), summing to 11 min.", "r²SCAN single point, 4 runs (36 atoms, 8 k-points, light settings): from 22 s to 43 s (spin-polarised) on 4 vCPUs (Intel Xeon), summing to 2.4 min.", "r²SCAN relaxation (36 atoms, 18 k-points, spin-polarised, 6 steps): 35 s on 16 vCPUs (AMD EPYC).", "r²SCAN single point with band energies, 3 runs (72 atoms, 24 k-points, spin-polarised): from 2.3 min (bands at 17 k-points) to 6.7 min (bands at 27 k-points) on 16 vCPUs, summing to 11 min.", "r²SCAN+SOC single point with band energies (72 atoms, 9 k-points, bands at 10 k-points): 2.5 h on 16 vCPUs (Intel Xeon).", "Together these used 47 vCPU-hours."]}}